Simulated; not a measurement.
{"formula": "ZrWB2", "space_group": "Amm2", "property": "relaxed structure and formation energy", "method": {"name": "r²SCAN", "program": "our DFT code", "known_error": "On alloys and other crystals with few anions or none in our tests, it missed measured formation enthalpies by 0.05 eV per atom and volumes by 1.5% on average. Its competing phases and elements may have used any of our builds. Put on one zero, their energies agreed within 0.13 meV per atom in nine of ten, but about one magnetic run in fifty ended in another state."}, "notes": ["A learned potential took the relaxation's first steps, and DFT finished it. No distortion of lower symmetry was looked for, except any that an order of spins or orbitals brings, so the crystal may be unstable against one.", "The values with spin–orbit coupling rest on a further run, with no atom moved. All the others leave it out. In our tests on six compounds, our DFT code and VASP differed by 0.01 eV per atom on average in the coupling's effect on the formation energy.", "The hull is built from a list of measured and predicted phases of these elements, in the same method. Most of those were relaxed by a learned potential and then loosely by DFT, which in a few left the potential's cell as it was.", "In our tests the cohesive energies of 22 transition metals missed by 0.4 eV per atom on average, and a compound carries its elements' errors in proportion.", "The states at the Fermi level are averaged over about 0.1 eV.", "A label such as B1 counts that element's sites, in the structure's order.", "The formation energy is relative to ω-Zr (lower in r²SCAN than its usual form), bcc W and α-rhombohedral B.", "Our list of phases has no other structure of this formula, so none was compared."], "values": {"formation_energy_eV_per_atom": -0.652, "energy_above_hull_meV_per_atom": 145, "cohesive_energy_eV_per_atom": 7.16, "band_gap_eV": 0.0, "states_at_fermi_level_per_eV_per_atom": 0.18, "unenhanced_sommerfeld_coefficient_mJ_per_K2_per_mol_of_atoms": 0.42, "density_g_per_cm3": 10.53, "volume_Å3_per_atom": 11.7, "magnetic_order": "none", "formation_energy_with_spin_orbit_eV_per_atom": -0.642, "band_gap_with_spin_orbit_eV": 0.0, "states_at_fermi_level_with_spin_orbit_per_eV_per_atom": 0.17, "dimensions_of_bonding": 3, "is_polar": true, "nearest_neighbours_Å": {"B–B": 1.85, "W–B": 2.32, "Zr–B": 2.47}, "neighbours": {"Zr": "7 B (4 at 2.47, 2 at 2.50 and 1 at 2.61 Å), 6 W (4 at 2.98 and 2 at 3.03 Å) and 4 Zr (2 at 3.17 and 2 at 3.28 Å)", "W": "7 B (2 at 2.32, 4 at 2.38 and 1 at 2.86 Å), 6 Zr (4 at 2.98 and 2 at 3.03 Å) and 4 W (2 at 3.17 and 2 at 3.28 Å)", "B1": "2 B at 1.85 Å (118° apart), 4 W at 2.38 Å and 3 Zr (2 at 2.50 and 1 at 2.61 Å)", "B2": "2 B at 1.85 Å (118° apart), 3 W (2 at 2.32 and 1 at 2.86 Å) and 4 Zr at 2.47 Å"}, "lowest_mixture_of_other_formulas": [{"formula": "ZrB2", "space_group": "P6/mmm", "share_of_atoms": 0.75, "formation_energy_eV_per_atom": -1.063, "structure_is_from": "the Materials Project"}, {"formula": "W", "share_of_atoms": 0.25}], "energy_above_that_mixture_meV_per_atom": 145}, "structure": {"cell": {"a": 3.169, "b": 3.283, "c": 8.994}, "sites": [["Zr", "2a", 0, 0, 0], ["W", "2b", 0.5, 0, 0.2871], ["B", "2a", 0, 0, 0.7103], ["B", "2b", 0.5, 0, 0.6049]], "relaxed_in": "r²SCAN", "before_relaxation": {"source": "a guess, made by putting other elements into a known structure and scaling its cell", "space_group": "Amm2", "cell": {"a": 3.221, "b": 3.328, "c": 8.81}, "sites": [["Zr", "2a", 0, 0, 0], ["W", "2b", 0.5, 0, 0.2932], ["B", "2a", 0, 0, 0.7073], ["B", "2b", 0.5, 0, 0.5862]]}}, "notes_on_the_results": {"notes": ["No lower state came from starting with parallel spins.", "Its electrons could fill whole bands, but these overlap the next by at least 1.27 eV."]}, "run_times": {"relaxation_and_ground_state": ["The learned potential PET-MAD, first guess at the structure, which DFT may not use (4 atoms): 11 s on 4 vCPUs (Intel Xeon).", "Our DFT code, r²SCAN single point, 4 runs (4 atoms): from 5 s (200 k-points, spin-polarised) to 10 s (672 k-points, spin-polarised, light settings) on 4 vCPUs (AMD EPYC), summing to 32 s.", "Our DFT code, r²SCAN relaxation (4 atoms, 864 k-points, 7 steps): 14 s on 4 vCPUs (AMD EPYC).", "Our DFT code, r²SCAN relaxation (4 atoms, 4,500 k-points, 3 steps): 13 s on 16 vCPUs (AMD EPYC).", "Our DFT code, r²SCAN single point with band energies (4 atoms, 864 k-points, bands at 704 k-points): 20 s on 4 vCPUs (AMD EPYC).", "Our DFT code, r²SCAN single point with density of states (4 atoms, 4,000 k-points): 10 s on 16 vCPUs (AMD EPYC).", "Our DFT code, r²SCAN+SOC single point with density of states (4 atoms, 4,000 k-points): 32 s on 16 vCPUs (AMD EPYC).", "Together these used 20 vCPU-minutes."]}}